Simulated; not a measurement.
{"formula": "MgRuF6", "space_group": "P-31c", "property": "magnetic ground state among collinear orders", "method": {"name": "r²SCAN", "program": "dft", "known_error": "On insulators without a U in our tests, it told rightly whether a magnet has a net moment or is an antiferromagnet in 124 of 135, missed measured ordered moments by 0.4 μB on average, and gave an order to 9 of 22 that really have none. Its competing phases and elements may have used any of our builds. Put on one zero, their energies agreed within 0.13 meV per atom in nine of ten, but about one magnetic run in fifty ended in another state."}, "notes": ["The moments are spins alone, and a site's is that within a sphere whose radius is about 0.4 of its atom's shortest bond. That holds only a third to three quarters of a 4d or 5d ion's spin."], "caution": "Some of these results are doubtful; see the notes after them.", "structure": {"cell": {"a": 4.913, "c": 9.283}, "sites": [["Mg", "2c", "1/3", "2/3", 0.25], ["Ru", "2b", 0, 0, 0], ["F", "12i", 0.0231, 0.327, 0.1226]], "relaxed_in": "r²SCAN", "starting_structure": "a calculated one from the Alexandria database"}, "values": {"magnetic_order": "antiferromagnetic", "kind_of_order_is_decided_in_this_method": true, "net_moment_μB_per_formula_unit": 0.0, "site_moments_μB": {"Ru": [1.18, -1.18], "F": [0.07, -0.07, 0.04, -0.04]}, "list_of_orders_from_another_structure_or_filling": [{"order": "spins opposed in all of the Ru–Ru pairs at 4.62 Å and 2/3 at 4.92 Å", "energy_meV_per_magnetic_atom": -132}, {"order": "spins opposed in half of the Ru–Ru pairs at 4.62 Å and 2/3 at 4.92 Å", "energy_meV_per_magnetic_atom": -131}, {"order": "spins opposed in none of the Ru–Ru pairs at 4.62 Å and 2/3 at 4.92 Å", "energy_meV_per_magnetic_atom": -131}, {"order": "spins opposed in half of the Ru–Ru pairs at 4.62 Å and none at 4.92 Å", "energy_meV_per_magnetic_atom": -26}, {"order": "parallel spins", "energy_meV_per_magnetic_atom": 0}, {"order": "the ground state's order (spins opposed in all of the Ru–Ru pairs at 4.62 Å and none at 4.92 Å)", "energy_meV_per_magnetic_atom": 4.8}]}, "ground_state": {"method": "r²SCAN", "program": "dft", "energy_above_hull_meV_per_atom": 9}, "notes_on_the_results": {"notes": ["By their coarse meshes of k-points, the list's energies can be several meV off.", "The crystal lies 9 meV per atom above another structure of this formula, one built by analogy in space group R-3.", "Spins are opposed in all of the Ru–Ru pairs at 4.64 Å and in none at 4.91 Å. The spins form alternating (001) layers, 4.6 Å apart.", "This is the lowest state found from 13 collinear starts. The list's distances and energies, per Ru, are from rougher runs with fewer k-points, on the structure to which parallel spins first relaxed. With the two compared states relaxed and with the full k-points, this state lies 1.3 meV per Ru below parallel spins. The order that is lowest in the list ends 0.2 meV per Ru above this one. The list leaves out the state without moments, which lies at +829. In the list, the states at −26, 0 and +4.8 are metals.", "The starting structure's symmetry leaves electrons in a partly filled degenerate level, which this order's lower symmetry splits. Parallel spins weren't found with the same distortion, so the small difference between the two may hold more than a coupling of the spins.", "A distortion to a lower symmetry strains the crystal by up to 0.4% and shifts atoms by up to 0.02 Å, which is averaged out in the structure that is given. Before that averaging, Ru has 6 F (4 at 1.92 and 2 at 1.94 Å).", "The list is from before parallel spins gained 146 meV per Ru, so its differences hold much of that gain, and aren't couplings of the spins.", "Without a U, the gap in r²SCAN of a compound with moments on an open d shell can be several times too narrow.", "The ground state leaves out spin–orbit coupling, which is strong on Ru, and can change or remove the moments, and with them the order and any gap."]}}